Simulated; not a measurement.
{"formula": "Tl3(CO3)F", "space_group": "P6_3/m", "property": "effective masses", "method": {"name": "r²SCAN without spin–orbit coupling or phonons, as the bare bands' conductivity masses, averaged over each edge's carriers at 300 K", "program": "The DFT code and BoltzTraP2 26.3.1", "known_error": "We have no test on bands as narrow as its holes', whose masses depend strongly on the functional, and whose real carriers often hop as small polarons, while in our tests the electrons' masses of 12 semiconductors were 8% off HSE06's."}, "notes": ["A carrier's mass is the harmonic mean over directions.", "The distance to the next band is the least at one k-point, among the states within 0.1 eV of the edge.", "Spin–orbit coupling on its heavy atoms can change the masses markedly.", "Coordinates of k are in the reciprocal axes of the conventional cell.", "The remaining notes are on the crystal's structure and ground state.", "The gap in r²SCAN is typically 20 to 30% too narrow, by our tests.", "With spin–orbit coupling a gap in r²SCAN is usually too narrow, so it needn't be nearer the real one than the gap without."], "caution": "Some of these results are doubtful; see the notes after them.", "values": {"electron_mass_mₑ": 0.85, "electron_masses_by_direction_mₑ": {"in the ab plane": 0.65, "along c": 2.1}, "electron_density_of_states_mass_mₑ": 1.4, "effective_density_of_conduction_states_at_300_K_per_cm3": 3.9e+19, "conduction_bottom_at": "near k = (0, 0, 0.08)", "distance_to_the_next_conduction_band_eV": 0.36, "hole_mass_mₑ": 4.1, "hole_masses_by_direction_mₑ": {"in the ab plane": 3.9, "along c": 4.7}, "hole_density_of_states_mass_mₑ": 10, "effective_density_of_valence_states_at_300_K_per_cm3": 8e+20, "valence_top_at": "near k = (0.5, 0, 0.39)", "distance_to_the_next_valence_band_eV": 0.0}, "structure": {"cell": {"a": 7.516, "c": 6.011}, "sites": [["Tl", "6h", 0.3367, 0.0848, 0.25], ["C", "2c", "1/3", "2/3", 0.25], ["O", "6h", 0.1732, 0.6879, 0.25], ["F", "2b", 0, 0, 0]], "relaxed_in": "r²SCAN", "starting_structure": "a calculated one from the Materials Project"}, "ground_state": {"method": "r²SCAN", "program": "dft", "energy_above_hull_meV_per_atom": 6, "magnetic_order": "none"}, "notes_on_the_results": {"notes": ["HSE06 puts the valence top near k = (0.33, 0.33, 0.25), so the holes' masses may differ from these.", "The remaining notes are on the crystal's structure and ground state.", "The crystal's relaxation began in space group P2_1/m with 16 atoms in the primitive cell, and ended within 0.03 Å of the higher symmetry of space group P6_3/m."]}, "run_times": {"this_property": ["r²SCAN single point with band energies, 5 runs (16 atoms, 36 k-points): from 12 s (bands at 66 k-points) to 19 s (bands at 320 k-points) on 16 vCPUs (AMD EPYC), summing to 75 s.", "r²SCAN single point with band energies, 2 runs (16 atoms, 36 k-points): 11 s (bands at 2 k-points) and 12 s (bands at 9 k-points) on 4 vCPUs (AMD EPYC).", "BoltzTraP2, band interpolation and Boltzmann transport (16 atoms, 8 bands, 575 irreducible k-points): 31 s on 4 vCPUs (AMD EPYC).", "Together these used 24 vCPU-minutes."]}}